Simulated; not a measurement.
{"formula": "V2MoRu", "space_group": "Fm-3m", "property": "orbital make-up of the electronic states", "method": {"name": "r²SCAN, with Löwdin's projections of the states", "program": "our DFT code", "known_error": "In our tests on 61 crystals, our DFT code and VASP agreed within 0.05 eV on a centre and 1 point on a share nine times in ten, but another choice of orbitals often changes a share by 10 to 60% of itself, and typically moves a centre by 0.1 eV, or by 0.3 for an early metal's d and 0.7 for a metal's p."}, "notes": ["Our DFT code projects the states on free atoms' orbitals, made orthogonal by Löwdin's method, and our own script averages over energy, so counts and shares are approximate.", "A shell's centre is the mean energy of the middle 80% of its filled states, over all its element's atoms, and its marks are the means around their 10% and 90% points. Its count includes its share of the bonds, so a formally empty shell has one too.", "Energies are from the Fermi level, and states are counted down to −12 eV, or −17 for V 3d and Mo 4d. A shell may have gaps between its marks, so its centre is a mean and needn't be a level. Weight in a distant band can pull a mark far out, and the centre too.", "Densities of states are of both spins, and are converged to about 5%, except beside narrow peaks and in dips. Those at the Fermi level are averaged over about 0.1 eV, so beside a steep edge they take in its tail.", "The rest of the states lies in shells that aren't named, such as most elements' outer s, or in no orbital, as between the atoms. Most metals' empty p shells aren't projected on, so their neighbours' counts and shares take in part of that weight."], "values": {"filled_shells": {"V 3d": {"electrons_per_atom": 3.8, "centre_eV": -2.48, "lower_mark_eV": -4.5, "upper_mark_eV": -0.9}, "Mo 4d": {"electrons_per_atom": 5.4, "centre_eV": -2.65, "lower_mark_eV": -4.7, "upper_mark_eV": -1.0}, "Ru 4d": {"electrons_per_atom": 7.2, "centre_eV": -3.43, "lower_mark_eV": -4.8, "upper_mark_eV": -1.4}}, "states_at_the_fermi_level_per_eV_per_atom": 0.34, "mean_states_per_eV_per_atom_in_ranges_from_the_fermi_level": {"−1.5 to 0 eV": 0.74, "−0.3 to 0 eV": 0.23, "0 to 0.3 eV": 0.71, "0 to 1.5 eV": 1.4}, "shares_at_the_fermi_level_percent": {"V 3d": 52, "Mo 4d": 19, "Ru 4d": 9, "the rest": 20}, "states_at_the_fermi_level_per_eV_per_atom_of_its_element": {"V 3d": 0.35, "Mo 4d": 0.25, "Ru 4d": 0.13}}, "structure": {"cell": {"a": 6.037}, "sites": [["V", "8c", 0.25, 0.25, 0.25], ["Mo", "4a", 0, 0, 0], ["Ru", "4b", 0.5, 0.5, 0.5]], "relaxed_in": "r²SCAN", "starting_structure": "a calculated one from the Materials Project"}, "ground_state": {"method": "r²SCAN", "program": "our DFT code", "energy_above_hull_meV_per_atom": 0, "magnetic_order": "none"}, "notes_on_the_results": {"notes": ["Within 1.5 eV of the Fermi level the density of states, per eV and atom and averaged over about 0.1 eV, is highest (2.30) at +0.95 eV. It stays above half of that from +0.28 to +1.23 eV. Within 1.5 eV of the Fermi level it is lowest (0.23) at −0.15 eV."]}, "run_times": {"this_property": ["Our DFT code, r²SCAN single point with density of states (4 atoms, 10×10×10 k-mesh, 19×19×19 k-mesh for the density of states): 15 s on 4 vCPUs (Intel Xeon)."]}}